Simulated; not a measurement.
{"material": "amorphous Ga₀.₇Ba₀.₃O₁.₃₅ on 4H-SiC", "family": "amorphous insulators on GaN and silicon carbide", "design": {"channel": "4H-SiC", "host": "Ga", "guest": "Ba", "share": 0.3, "nitrogen": 0}, "what": "one cell of amorphous Ga₀.₇Ba₀.₃O₁.₃₅", "formula": "Ba14Ga34O65", "method": "Quenched from the melt with the learned potential PET-MAD, which also gave the vibrations, and relaxed with its cell in r²SCAN (our DFT code). The gap with vibrations is from one snapshot, so its difference from the gap at rest is noisy. A gap is at Γ. It passes over one filled level for every 20 anions, and up to as many empty ones that are spread over fewer than ten atoms. The optical permittivity is from r²SCAN in VASP.", "check_against_measurements": {"summary": "Barriers for holes were compared with 18 photoemission values from three groups, mostly of simple oxides on GaN. A change of insulator within one group's values was 0.63 eV off, against 1.03 eV for predicting no change, but among the metal oxides alone it was hardly better than predicting no change. Barriers for electrons failed the same check (1.6 eV off, no better than no change), and oxynitrides, the interface's own dipole and the other properties are unchecked.", "properties": {"barrier for holes": {"bar": "missed, with an error in a change of 0.63 eV, where 0.5 was allowed and predicting no change gives 1.03", "least_change_taken_as_resolved": "0.65 eV"}}, "failed": {"barrier for electrons": "an error in a change of 1.63 eV, against a bar of 0.50 and 1.60 for predicting no change"}}, "known_limit": "Against 12 measured cases on GaN and SiC, ten of this method's conduction edges were within about 0.8 eV, as often high as low. MgO's was about 3 eV too low, and that of an oxide of Al and Ti 1.5 eV too high. So a change in the barrier for electrons between insulators was no better than predicting none.", "caveats": ["By our own rule, a cell is partly crystallised if its cations' strongest Bragg peak is over half a perfect crystal's. Glassy ones have 0.15 to 0.4 of it, and some lie between.", "The hybrid's gaps of these glasses can miss those of real films by about 2 eV either way. Silica's is 9.9 eV against a measured 8.9 (Afanas'ev and Stesmans, 2000), and MgO's barriers on GaN are 2.3 eV for holes and 0.1 for electrons, against a measured 1.2 and 2.8 (Supardan and colleagues, 2019)."], "quench_ps": 13.8, "partly_crystallised": false, "density_g_cm3": 4.972, "optical_permittivity_zz": 3.233, "gap_ev": {"r2scan": 2.785, "hse06": 3.869, "dielectric_dependent_pbe0": 5.169, "dielectric_dependent_pbe0_with_vibrations": 4.766}, "cations": {"Ba": {"anions_around": 6.286, "median_bond_angstrom": 2.738}, "Ga": {"anions_around": 4.088, "median_bond_angstrom": 1.859}}, "largest_force_left_ev_angstrom": 0.037, "structure_from_learned_potential": {"lattice_angstrom": [[12.152, 0.0, 0.0], [0.0, 12.152, 0.0], [0.0, 0.0, 12.152]], "sites_fractional": [["O", 0.2254, 0.0971, 0.9843], ["O", 0.7528, 0.9056, 0.7292], ["O", 0.0766, 0.7608, 0.336], ["Ga", 0.7409, 0.646, 0.4801], ["O", 0.4452, 0.2838, 0.6958], ["Ga", 0.2397, 0.098, 0.1385], ["Ga", 0.4757, 0.4133, 0.7758], ["O", 0.4924, 0.3724, 0.9175], ["Ga", 0.7661, 0.6171, 0.2074], ["Ga", 0.7197, 0.4074, 0.1446], ["Ga", 0.2006, 0.9509, 0.9701], ["O", 0.3241, 0.9699, 0.7132], ["O", 0.7966, 0.3256, 0.0421], ["O", 0.5468, 0.6323, 0.9254], ["O", 0.8641, 0.1028, 0.6157], ["Ga", 0.4012, 0.0525, 0.3443], ["Ba", 0.8831, 0.4141, 0.4484], ["Ga", 0.989, 0.9916, 0.1219], ["O", 0.7227, 0.0187, 0.4754], ["Ga", 0.277, 0.2604, 0.2872], ["O", 0.702, 0.5474, 0.0764], ["Ba", 0.2559, 0.3249, 0.5971], ["Ba", 0.2537, 0.7964, 0.2049], ["Ga", 0.6983, 0.5468, 0.7171], ["O", 0.3452, 0.011, 0.2094], ["O", 0.4394, 0.7596, 0.3329], ["O", 0.5381, 0.9882, 0.347], ["O", 0.1072, 0.6177, 0.8065], ["Ga", 0.727, 0.1476, 0.5591], ["O", 0.0682, 0.5184, 0.2193], ["O", 0.6539, 0.7143, 0.2257], ["O", 0.0331, 0.7903, 0.5727], ["Ba", 0.4265, 0.668, 0.6803], ["O", 0.2361, 0.4783, 0.9867], ["O", 0.9509, 0.0163, 0.2678], ["O", 0.6112, 0.5795, 0.4294], ["Ga", 0.578, 0.7064, 0.3527], ["O", 0.3843, 0.1993, 0.3753], ["Ba", 0.6155, 0.2077, 0.9888], ["O", 0.9558, 0.0425, 0.802], ["O", 0.0949, 0.5679, 0.4322], ["Ba", 0.3024, 0.2711, 0.9195], ["O", 0.1558, 0.3768, 0.788], ["O", 0.4833, 0.0955, 0.8433], ["O", 0.3381, 0.4826, 0.7457], ["Ga", 0.7008, 0.6202, 0.9356], ["Ga", 0.0277, 0.1292, 0.3368], ["Ba", 0.8994, 0.8843, 0.4295], ["Ba", 0.462, 0.5158, 0.0825], ["O", 0.9653, 0.4881, 0.0002], ["O", 0.1262, 0.863, 0.8742], ["O", 0.7103, 0.2658, 0.4708], ["Ga", 0.7633, 0.965, 0.0132], ["O", 0.2712, 0.7265, 0.513], ["Ga", 0.6542, 0.8327, 0.8167], ["Ga", 0.4001, 0.9866, 0.5882], ["O", 0.6755, 0.7892, 0.4505], ["O", 0.498, 0.8333, 0.8136], ["Ga", 0.9264, 0.132, 0.918], ["Ga", 0.8042, 0.0455, 0.7541], ["O", 0.0508, 0.0842, 0.4784], ["O", 0.9827, 0.1304, 0.0543], ["Ga", 0.0349, 0.3013, 0.7518], ["Ga", 0.4148, 0.9625, 0.8365], ["Ga", 0.5283, 0.1585, 0.7108], ["Ba", 0.7458, 0.1389, 0.2833], ["O", 0.1566, 0.1599, 0.2607], ["O", 0.9055, 0.671, 0.1733], ["O", 0.6805, 0.152, 0.7058], ["O", 0.1391, 0.9541, 0.114], ["O", 0.4857, 0.858, 0.5523], ["Ga", 0.3716, 0.8171, 0.4517], ["O", 0.3226, 0.9656, 0.4535], ["Ba", 0.5475, 0.3643, 0.4023], ["O", 0.6634, 0.8634, 0.9629], ["Ga", 0.1691, 0.7217, 0.896], ["O", 0.3002, 0.2502, 0.139], ["O", 0.6831, 0.043, 0.1147], ["Ga", 0.9936, 0.1732, 0.5844], ["O", 0.9397, 0.2502, 0.3255], ["O", 0.5061, 0.0873, 0.5775], ["O", 0.8957, 0.9072, 0.0466], ["Ga", 0.8589, 0.408, 0.9287], ["Ga", 0.2135, 0.5111, 0.8339], ["O", 0.7562, 0.4865, 0.8474], ["O", 0.6945, 0.6887, 0.778], ["Ga", 0.9493, 0.6367, 0.0311], ["O", 0.2742, 0.5665, 0.2151], ["Ga", 0.1219, 0.7157, 0.4796], ["O", 0.6027, 0.3298, 0.1939], ["O", 0.3484, 0.9043, 0.9588], ["O", 0.9348, 0.2842, 0.8654], ["O", 0.7913, 0.4738, 0.26], ["O", 0.8595, 0.6515, 0.385], ["Ga", 0.991, 0.6401, 0.299], ["Ba", 0.9158, 0.7263, 0.7475], ["Ga", 0.1864, 0.5077, 0.3254], ["Ba", 0.0088, 0.3199, 0.1369], ["O", 0.8419, 0.6854, 0.9418], ["Ba", 0.1157, 0.9646, 0.6804], ["O", 0.312, 0.684, 0.8653], ["O", 0.2417, 0.3784, 0.3749], ["Ga", 0.6035, 0.9299, 0.4721], ["O", 0.7931, 0.5762, 0.6024], ["O", 0.1109, 0.18, 0.6876], ["O", 0.9746, 0.3236, 0.6122], ["Ga", 0.1721, 0.5533, 0.0989], ["Ba", 0.5367, 0.8899, 0.1454], ["O", 0.1062, 0.6801, 0.0383], ["O", 0.5642, 0.4946, 0.6832], ["Ga", 0.4344, 0.7412, 0.9393], ["O", 0.4089, 0.7256, 0.0848], ["O", 0.7773, 0.0856, 0.9078]]}, "structure_after_r2scan": {"lattice_angstrom": [[12.1, 0.59, 0.301], [0.59, 12.205, -0.215], [0.301, -0.215, 12.101]], "sites_fractional": [["O", 0.225, 0.1016, 0.9896], ["O", 0.7541, 0.8957, 0.7305], ["O", 0.0668, 0.7417, 0.3327], ["Ga", 0.7396, 0.6631, 0.4927], ["O", 0.4601, 0.264, 0.6772], ["Ga", 0.2762, 0.0924, 0.1315], ["Ga", 0.4798, 0.395, 0.76], ["O", 0.4886, 0.358, 0.9024], ["Ga", 0.744, 0.6269, 0.2197], ["Ga", 0.7041, 0.4241, 0.1496], ["Ga", 0.2039, 0.9541, 0.9667], ["O", 0.3206, 0.9979, 0.7398], ["O", 0.7843, 0.3291, 0.0482], ["O", 0.5419, 0.6339, 0.918], ["O", 0.9087, 0.0872, 0.5436], ["Ga", 0.3835, 0.0271, 0.3675], ["Ba", 0.9109, 0.4184, 0.4394], ["Ga", 0.9934, 0.992, 0.1222], ["O", 0.7196, 0.0509, 0.4432], ["Ga", 0.3149, 0.2512, 0.2735], ["O", 0.6915, 0.5639, 0.0831], ["Ba", 0.2596, 0.2944, 0.5599], ["Ba", 0.2505, 0.7924, 0.2134], ["Ga", 0.6997, 0.5357, 0.7124], ["O", 0.3385, 0.9915, 0.2279], ["O", 0.4134, 0.7489, 0.3516], ["O", 0.5192, 0.9411, 0.3777], ["O", 0.1155, 0.6204, 0.8034], ["Ga", 0.7659, 0.1584, 0.5396], ["O", 0.064, 0.511, 0.2202], ["O", 0.6491, 0.7428, 0.2635], ["O", 0.9969, 0.7896, 0.5672], ["Ba", 0.4307, 0.6565, 0.7028], ["O", 0.2193, 0.4588, 0.9804], ["O", 0.982, 0.0373, 0.2734], ["O", 0.6011, 0.6225, 0.4625], ["Ga", 0.5595, 0.7547, 0.3921], ["O", 0.3764, 0.1757, 0.3891], ["Ba", 0.5847, 0.2097, 0.0244], ["O", 0.9373, 0.0512, 0.7804], ["O", 0.1137, 0.5503, 0.4455], ["Ba", 0.3124, 0.2496, 0.8833], ["O", 0.1518, 0.3655, 0.7773], ["O", 0.5019, 0.0927, 0.8441], ["O", 0.3383, 0.4699, 0.7428], ["Ga", 0.6939, 0.6211, 0.9339], ["Ga", 0.0514, 0.1624, 0.3127], ["Ba", 0.8933, 0.8942, 0.413], ["Ba", 0.4489, 0.517, 0.0673], ["O", 0.9515, 0.4861, 0.9935], ["O", 0.135, 0.8684, 0.87], ["O", 0.741, 0.2839, 0.4669], ["Ga", 0.7594, 0.9663, 0.0242], ["O", 0.2262, 0.7418, 0.5399], ["Ga", 0.6558, 0.828, 0.8185], ["Ga", 0.3976, 0.9596, 0.6107], ["O", 0.6823, 0.8155, 0.4827], ["O", 0.501, 0.8341, 0.8149], ["Ga", 0.9105, 0.1313, 0.9125], ["Ga", 0.7896, 0.032, 0.765], ["O", 0.1028, 0.1954, 0.4477], ["O", 0.97, 0.1216, 0.045], ["Ga", 0.033, 0.2927, 0.7507], ["Ga", 0.4249, 0.9704, 0.8461], ["Ga", 0.5485, 0.1405, 0.7064], ["Ba", 0.775, 0.1707, 0.2618], ["O", 0.1803, 0.1879, 0.2273], ["O", 0.8833, 0.6668, 0.1716], ["O", 0.703, 0.1382, 0.6849], ["O", 0.1406, 0.9389, 0.1048], ["O", 0.4469, 0.816, 0.5744], ["Ga", 0.3373, 0.8039, 0.475], ["O", 0.3037, 0.9654, 0.4866], ["Ba", 0.5802, 0.4184, 0.4169], ["O", 0.6625, 0.8759, 0.963], ["Ga", 0.1618, 0.7225, 0.9014], ["O", 0.3739, 0.2075, 0.1323], ["O", 0.6767, 0.0479, 0.1338], ["Ga", 0.0104, 0.1831, 0.5683], ["O", 0.9502, 0.2744, 0.2771], ["O", 0.5243, 0.031, 0.6002], ["O", 0.891, 0.9075, 0.0719], ["Ga", 0.8472, 0.4043, 0.9349], ["Ga", 0.2047, 0.4937, 0.8274], ["O", 0.7525, 0.4845, 0.8473], ["O", 0.6909, 0.6818, 0.77], ["Ga", 0.931, 0.6365, 0.0251], ["O", 0.2618, 0.5704, 0.1974], ["Ga", 0.0985, 0.7013, 0.4808], ["O", 0.5807, 0.3628, 0.1953], ["O", 0.359, 0.9145, 0.9705], ["O", 0.9367, 0.2781, 0.8732], ["O", 0.7535, 0.4864, 0.2779], ["O", 0.8604, 0.6476, 0.3923], ["Ga", 0.9761, 0.64, 0.2856], ["Ba", 0.9129, 0.6952, 0.7311], ["Ga", 0.1919, 0.5051, 0.3158], ["Ba", 0.0393, 0.3106, 0.0923], ["O", 0.8268, 0.6893, 0.9357], ["Ba", 0.1109, 0.9473, 0.6739], ["O", 0.3113, 0.687, 0.8981], ["O", 0.2817, 0.3835, 0.3473], ["Ga", 0.6179, 0.9611, 0.4855], ["O", 0.7947, 0.5652, 0.5957], ["O", 0.1123, 0.1663, 0.6801], ["O", 0.9558, 0.3234, 0.6261], ["Ga", 0.1575, 0.5517, 0.0924], ["Ba", 0.5419, 0.8907, 0.1555], ["O", 0.0828, 0.6757, 0.0336], ["O", 0.5745, 0.4746, 0.6767], ["Ga", 0.4309, 0.7544, 0.9525], ["O", 0.4247, 0.7353, 0.0995], ["O", 0.7656, 0.083, 0.9168]]}, "run_times": ["r²SCAN and HSE06 on the channel's crystal in our DFT code (8 atoms): 8 s on 16 vCPUs (Intel Xeon).", "melt, quench and vibrations of the glass with PET-MAD, 6 runs (113 atoms): 2,467 to 2,678 s each on 4 vCPUs (AMD EPYC).", "r²SCAN relaxation of the glass in our DFT code, 6 runs (113 atoms): 236 to 598 s each on 16 vCPUs (AMD EPYC, Intel Xeon).", "levels of the glass in our DFT code, once with HSE06 and twice with dielectric-dependent PBE0, 6 runs (113 atoms): 511 to 1,018 s each on 16 vCPUs (AMD EPYC, Intel Xeon).", "melt and quench of the insulator on the channel with PET-MAD, 10 runs (281 atoms): 653 to 2,136 s each on 16 vCPUs (AMD EPYC, Intel Xeon).", "r²SCAN relaxation of the stack in our DFT code, 10 runs (377 atoms): 212 to 512 s each on 16 vCPUs (Intel Xeon)."]}